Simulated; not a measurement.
{"formula": "Bi4Si3O12", "space_group": "I-43d", "property": "orbital make-up of the electronic states", "method": {"name": "r²SCAN, with Löwdin's projections of the states", "program": "our DFT code", "known_error": "In our tests on 61 crystals, our DFT code and VASP agreed within 0.05 eV on a centre and 1 point on a share nine times in ten, but another choice of orbitals often changes a share by 10 to 60% of itself, and typically moves a centre by 0.1 eV, or by 0.3 for an early metal's d and 0.7 for a metal's p."}, "notes": ["Our DFT code projects the states on free atoms' orbitals, made orthogonal by Löwdin's method, and our own script averages over energy, so counts and shares are approximate.", "A shell's centre is the mean energy of the middle 80% of its filled states, over all its element's atoms, and its marks are the means around their 10% and 90% points. Its count includes its share of the bonds, so a formally empty shell has one too.", "What a shell has below the lowest energy that is counted, as in the 2s bands of N, O and F, is left out, so its count can be short.", "Energies are from the valence-band top, and states are counted down to −12 eV, or −17 for Bi 6s. A shell may have gaps between its marks, so its centre is a mean and needn't be a level. Weight in a distant band can pull a mark far out, and the centre too.", "The shares of the highest filled and the lowest empty state are means over any states that are degenerate with them. Those within 0.3 eV can differ, since a flatter band nearby can outweigh that state.", "The rest of the states lies in shells that aren't named, such as most elements' outer s, or in no orbital, as between the atoms.", "These states are calculated without spin–orbit coupling, which would split Bi 6p.", "The remaining notes are on the crystal's structure and ground state.", "With spin–orbit coupling a gap in r²SCAN is usually too narrow, so it needn't be nearer the real one than the gap without."], "caution": "The crystal's structure or ground state is in some doubt; see the notes after the results.", "structure": {"cell": {"a": 10.311}, "sites": [["Bi", "16c", 0.0839, 0.0839, 0.0839], ["Si", "12a", 0.375, 0, 0.25], ["O", "48e", 0.038, 0.1179, 0.6903]], "relaxed_in": "r²SCAN", "starting_structure": "a measured one from the Crystallography Open Database"}, "values": {"filled_shells": {"Bi 6s": {"electrons_per_atom": 1.8, "centre_eV": -7.86, "lower_mark_eV": -9.8, "upper_mark_eV": -0.9}, "Bi 6p": {"electrons_per_atom": 1.3, "centre_eV": -3.88, "lower_mark_eV": -5.8, "upper_mark_eV": -1.3}, "Si 3p": {"electrons_per_atom": 0.9, "centre_eV": -4.21, "lower_mark_eV": -6.2, "upper_mark_eV": -2.1}, "O 2p": {"electrons_per_atom": 5.1, "centre_eV": -2.73, "lower_mark_eV": -6.1, "upper_mark_eV": -0.8}}, "shares_within_0.3_eV_of_the_valence_band_top_percent": {"O 2p": 75, "Bi 6s": 14, "Bi 6p": 9, "Si 3p": 1, "the rest": 2}, "shares_within_0.3_eV_of_the_conduction_band_bottom_percent": {"Bi 6p": 64, "O 2p": 11, "Si 3p": 3, "Bi 6s": 2, "the rest": 20}, "shares_of_the_highest_filled_state_percent": {"O 2p": 73, "Bi 6s": 15, "Bi 6p": 11, "the rest": 1}, "shares_of_the_lowest_empty_state_percent": {"Bi 6p": 66, "O 2p": 8, "Si 3p": 2, "Bi 6s": 1, "the rest": 23}}, "ground_state": {"method": "r²SCAN", "program": "our DFT code", "energy_above_hull_meV_per_atom": 0, "magnetic_order": "none"}, "notes_on_the_results": {"notes": ["The remaining notes are on the crystal's structure and ground state.", "The ground state's band edges weren't searched for again with spin–orbit coupling, so its gap with that may be too wide.", "Without spin–orbit coupling, a wide gap in r²SCAN of an oxide of Bi is typically within about 10% of the measured edge of absorption."]}, "run_times": {"this_property": ["Our DFT code, r²SCAN single point with density of states (38 atoms, 4×4×4 k-mesh, 8×8×8 k-mesh for the density of states): 86 s on 16 vCPUs (AMD EPYC)."]}}